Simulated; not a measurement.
{"formula": "BaAg2MnV2O8", "space_group": "P-3", "property": "band gap and magnetic moments under pressure", "method": {"name": "r²SCAN+U (U = 1.7 eV on Mn and 1 eV on V), from cells of slightly less and more volume with the shape and atoms relaxed, at 0 K", "program": "dft", "known_error": "In our tests of r²SCAN on nine mostly stiff crystals without moments, the gap's dE/d ln V was on average 1.0 eV from the measured one and its dE/dP 7 meV per GPa, though a soft crystal's error per GPa can be many times that, and those tests say nothing of a magnet's slopes."}, "notes": ["The remaining notes are on the crystal's structure and ground state.", "In our tests on oxides, the gap in r²SCAN with a U missed measured ones by 0.5 eV on average, and was about as often too wide as too narrow.", "r²SCAN+U can choose the wrong magnetic order, or give one to a crystal that really has none."], "caution": "Some of these results are doubtful; see the notes after them.", "structure": {"cell": {"a": 5.556, "c": 7.291}, "sites": [["Ag", "2d", "1/3", "2/3", 0.318], ["Ba", "1a", 0, 0, 0], ["Mn", "1b", 0, 0, 0.5], ["V", "2d", "1/3", "2/3", 0.7547], ["O", "2d", "1/3", "2/3", 0.9846], ["O", "6g", 0.0865, 0.3365, 0.6822]], "relaxed_in": "r²SCAN+U (U = 1.7 eV on Mn and 1 eV on V)", "starting_structure": "a measured one from the Crystallography Open Database"}, "values": {"gap_slope_with_pressure_meV_per_GPa": null, "gap_slope_with_log_volume_eV": null, "least_direct_gap_slope_with_log_volume_eV": 4.16, "log_moment_slope_with_log_volume": -0.05, "hydrostatic_bulk_modulus_GPa": 86.0}, "ground_state": {"method": "r²SCAN+U", "program": "dft", "energy_above_hull_meV_per_atom": 8, "band_gap_eV": 2.56, "magnetic_order": "ferromagnetic", "kind_of_order_is_decided_in_this_method": false}, "notes_on_the_results": {"notes": ["With 2% less and more volume (steps of 0.02 in ln V), and the shape and atoms relaxed, in the same magnetic order, the pressure changes by +1.81 and −1.63 GPa, which is a bulk modulus of 86.0 GPa. Each 1% of volume changes a by 0.24% and c by 0.53%.", "The r²SCAN+U gap changes by −82 meV when squeezed and by +15 meV when stretched. Those make no single slope, as the bottom of the conduction bands moves to another k-point when stretched. The squeezed side alone gives a dE/d ln V of 4.12 eV and the stretched side 0.77, and neither counts as a result.", "The least direct gap changes by −82 meV when squeezed and by +84 meV when stretched, so its dE/d ln V is 4.16 eV and its dE/dP is −48.3 meV per GPa.", "The integral of the spin density's size, which is 0.36 μB per atom, changes by +0.10% when squeezed and by −0.09% when stretched, so d ln m/d ln V is −0.05. The net moment doesn't change.", "The remaining notes are on the crystal's structure and ground state.", "The magnetic order is undecided, since the lowest states are too close to rank with confidence.", "The gap depends on the order: in r²SCAN+U and on the same k-points, another state, with opposed spins and no net moment, has a gap that is 0.06 eV wider."]}, "run_times": {"this_property": ["r²SCAN+U relaxation in a fixed cell, 5 runs (14 atoms, 192 k-points, spin-polarised): from 15 s (1 step) to 44 s (5 steps) on 16 vCPUs (AMD EPYC), summing to 2.8 min.", "r²SCAN+U single point with band energies, 3 runs (14 atoms, 192 k-points, bands at 38 k-points, spin-polarised): 11 s each on 16 vCPUs (AMD EPYC), summing to 33 s.", "Together these used 53 vCPU-minutes."]}}